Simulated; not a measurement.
{"formula": "Ag2IrCl2F4", "space_group": "P-1", "property": "altermagnetism and spin splitting", "method": {"name": "r²SCAN", "program": "dft", "known_error": "Its classing of a given order agreed with a second analysis for all 137 antiferromagnets in our tests, so it is as sure as the calculated order and structure."}, "notes": ["These values belong to the calculated collinear order, which may well not be the real one, and another order would have others.", "The values leave out spin–orbit coupling.", "The remaining notes are on the crystal's structure and ground state.", "The magnetic orders were compared without spin–orbit coupling, which is strong on Ir, and can change which is lowest.", "r²SCAN can choose the wrong magnetic order, or give one to a crystal that really has none."], "caution": "The crystal's structure or ground state is in some doubt; see the notes after the results.", "structure": {"cell": {"a": 5.612, "b": 5.895, "c": 6.222, "alpha": 61.91, "beta": 89.61, "gamma": 64.43}, "sites": [["Ag", "2i", 0.2025, 0.5613, 0.6936], ["Ir", "1a", 0, 0, 0], ["Cl", "2i", 0.2379, 0.0374, 0.6871], ["F", "2i", 0.1265, 0.2193, 0.071], ["F", "2i", 0.3127, 0.6373, 0.2519]], "relaxed_in": "r²SCAN", "starting_structure": "a calculated one from the Alexandria database"}, "values": {"is_altermagnet": false, "largest_spin_moment_within_a_sphere_μB": 0.5}, "ground_state": {"method": "r²SCAN", "program": "dft", "energy_above_hull_meV_per_atom": 0, "magnetic_order": "antiferromagnetic", "kind_of_order_is_decided_in_this_method": false}, "notes_on_the_results": {"notes": ["In the calculated order, spins are parallel out to 5.61 Å, and opposed in all of the Ir–Ir pairs at 5.90 Å and in all at 6.14 Å. The real crystal's pattern can be another.", "It isn't an altermagnet, since a translation takes one spin's atoms to the other's, which makes the two spins' bands the same at every k-point. None of the orders that were searched is one.", "The remaining notes are on the crystal's structure and ground state.", "The crystal's relaxation began in space group C2/m with 9 atoms in the primitive cell, and didn't keep that symmetry.", "The magnetic order is undecided, since the lowest states are too close to rank with confidence.", "Without a U, the gap in r²SCAN of a compound with moments on an open d shell can be several times too narrow."]}}